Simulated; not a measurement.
{"formula": "Cu2MnAlSe4", "space_group": "I-4", "property": "magnetic moments under pressure", "method": {"name": "r²SCAN, from cells of slightly less and more volume with the shape and atoms relaxed, at 0 K", "program": "dft", "known_error": "In our tests of r²SCAN on three strongly magnetic metals, the net moment's fall with pressure was within 12% of the measured one in two of them, but three times too small in YFe₂, and in 29 crystals whose d ln m/d ln V was 1 or more, another meta-GGA found no magnetic order in half, and typically differed by a factor of two in the rest."}, "notes": ["The remaining notes are on the crystal's structure and ground state.", "Without a U, r²SCAN can turn an insulating sulfide or selenide with moments into a metal, as r²SCAN did GaV₄S₈ in our tests, though most such metals had no gap in HSE06 either.", "r²SCAN can give a metal moments that are too large, or that the real one lacks, and can choose the wrong order."], "caution": "The crystal's structure or ground state is in some doubt; see the notes after the results.", "values": {"log_moment_slope_with_log_volume": 0.5, "hydrostatic_bulk_modulus_GPa": 65.6}, "structure": {"cell": {"a": 5.587, "c": 11.284}, "sites": [["Cu", "2a", 0, 0, 0], ["Cu", "2c", 0, 0.5, 0.25], ["Mn", "2b", 0, 0, 0.5], ["Al", "2d", 0, 0.5, 0.75], ["Se", "8g", 0.2437, 0.2426, 0.1282]], "relaxed_in": "r²SCAN", "starting_structure": "a calculated one, made by putting other elements into a structure from the Materials Project or the Crystallography Open Database and relaxing it with the learned potential PET-OMat"}, "ground_state": {"method": "r²SCAN", "program": "dft", "energy_above_hull_meV_per_atom": 8, "magnetic_order": "ferromagnetic"}, "notes_on_the_results": {"notes": ["With 2% less and more volume (steps of 0.02 in ln V), and the shape and atoms relaxed, in the same magnetic order, the pressure changes by +1.37 and −1.25 GPa, which is a bulk modulus of 65.6 GPa. Each 1% of volume changes a by 0.37% and c by 0.26%.", "The integral of the spin density's size, which is 0.65 μB per atom, changes by −1.01% when squeezed and by +0.98% when stretched, so d ln m/d ln V is 0.50. The net moment doesn't change.", "The remaining notes are on the crystal's structure and ground state.", "The Mn ions lie on a symmetry axis and, by a rough count from the net moment, may have their d level partly filled. Uniform strains that split it led to no clearly lower state, but no run started from a Jahn–Teller distortion that alternates from ion to ion. So r²SCAN could have missed a gap that needs such a distortion, or an order of the orbitals or charges."]}, "run_times": {"this_property": ["r²SCAN relaxation in a fixed cell, 5 runs (8 atoms, 600 k-points, spin-polarised): from 34 s (1 step) to 54 s (3 steps) on 16 vCPUs (AMD EPYC), summing to 3.4 min."]}}